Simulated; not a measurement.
{"formula": "C24H22N4O6", "space_group": "P-1", "property": "Bader charges", "method": {"name": "r²SCAN+rVV10, with Bader's analysis of the density", "program": "our DFT code", "known_error": "In our tests on over 100 crystals, our DFT code's and VASP's mean charges of an element differed by 0.01 e in the median, and by about 0.3 e at most, in perchlorates, where our DFT code's match a calculation with all the electrons."}, "notes": ["Sites are numbered by element in the order of the structure's list, and are given only where an element's atoms differ by 0.05 e or more.", "A Bader charge is not an oxidation state: in a salt it's usually smaller, and in an alloy it also counts how the atoms share the space.", "Our own script averages the atoms' charges, and gives any maximum of the density on a bond between two like atoms of a non-metal or metalloid to those atoms.", "The remaining notes are on the crystal's structure and ground state.", "In a crystal of molecules, the gap in r²SCAN+rVV10 was typically 35 to 45% narrower than by G₀W₀ in our tests."], "structure": {"cell": {"a": 5.559, "b": 9.122, "c": 10.744, "alpha": 67.89, "beta": 84.58, "gamma": 86.18}, "sites": [["C", "2i", 0.0079, 0.0358, 0.05], ["C", "2i", 0.1577, 0.9107, 0.7544], ["C", "2i", 0.1719, 0.9824, 0.8451], ["C", "2i", 0.2049, 0.1253, 0.0468], ["C", "2i", 0.2134, 0.1972, 0.138], ["C", "2i", 0.256, 0.342, 0.5576], ["C", "2i", 0.2714, 0.4019, 0.657], ["C", "2i", 0.3378, 0.7274, 0.2959], ["C", "2i", 0.3508, 0.7881, 0.3952], ["C", "2i", 0.4453, 0.2468, 0.5301], ["C", "2i", 0.475, 0.3688, 0.7318], ["C", "2i", 0.4959, 0.4261, 0.8422], ["H", "2i", 0.0966, 0.3668, 0.5012], ["H", "2i", 0.1199, 0.4728, 0.6776], ["H", "2i", 0.1805, 0.7525, 0.2381], ["H", "2i", 0.2063, 0.5831, 0.7873], ["H", "2i", 0.204, 0.8599, 0.4191], ["H", "2i", 0.2914, 0.9177, 0.6724], ["H", "2i", 0.3277, 0.0536, 0.8309], ["H", "2i", 0.2815, 0.2202, 0.3893], ["H", "2i", 0.3559, 0.1436, 0.972], ["H", "2i", 0.358, 0.271, 0.1376], ["H", "2i", 0.3283, 0.5661, 0.9379], ["O", "2i", 0.0342, 0.256, 0.3176], ["O", "2i", 0.3424, 0.6292, 0.0779], ["O", "2i", 0.4364, 0.1866, 0.4347], ["N", "2i", 0.0316, 0.1809, 0.2349], ["N", "2i", 0.3311, 0.5344, 0.8555]], "relaxed_in": "r²SCAN+rVV10", "starting_structure": "a measured one from the Crystallography Open Database"}, "values": {"mean_charges_e": {"C": 0.24, "H": 0.22, "O": -1.05, "N": -1.04}, "charges_of_unlike_sites_e": {"C1": 0.03, "C2": 0.41, "C3": 0.02, "C4": 0.02, "C5": 0.43, "C6": -0.02, "C7": -0.04, "C8": -0.05, "C9": -0.03, "C10": 0.58, "C11": -0.04, "C12": 1.51, "H1": 0.06, "H2": 0.06, "H3": 0.08, "H4": 0.47, "H5": 0.06, "H6": 0.18, "H7": 0.09, "H8": 0.64, "H9": 0.09, "H10": 0.15, "H11": 0.51, "O1": -0.66, "O2": -1.26, "O3": -1.23, "N1": -0.73, "N2": -1.35}, "mean_basin_volumes_Å3": {"C": 9.9, "H": 4.7, "O": 17.1, "N": 13.2}}, "ground_state": {"method": "r²SCAN+rVV10", "program": "our DFT code", "energy_above_hull_meV_per_atom": 239, "magnetic_order": "none"}, "notes_on_the_results": {"notes": ["The remaining notes are on the crystal's structure and ground state.", "Its volume ends 7% smaller than in the measured structure from which it began. The calculation leaves out thermal and zero-point expansion."]}, "run_times": {"this_property": ["Our DFT code, r²SCAN+rVV10 single point with Bader charges (56 atoms, 84 k-points): 36 s on 16 vCPUs (AMD EPYC)."]}}